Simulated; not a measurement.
{"formula": "MgHgSi2P4", "space_group": "I-4", "property": "refractive index and optical absorption", "method": {"name": "r²SCAN by independent particles, moved to HSE06's gap, without excitons, local fields, phonons or spin–orbit coupling", "program": "dft", "known_error": "In our tests on 54 crystals with direct gaps over 1.2 eV, it missed the refractive index measured below the gap by 3% on average, while Abbe numbers were about a quarter too high, and absorption near the edge was often only half the measured."}, "notes": ["If p, d or f levels of Hg form a band edge, spin–orbit coupling mixes them, which can brighten a weak or forbidden transition, though not one that parity forbids, and can shrink the spread between polarisations.", "The onsets share the error of HSE06's gap. In our tests on 150 semiconductors to which it gave 1 to 4 eV, HSE06 missed the measured gap by 0.3 eV on average, and was up to about 1 eV too narrow in ionic ones.", "The remaining notes are on the crystal's structure and ground state.", "The gap in r²SCAN is typically 20 to 30% too narrow, by our tests."], "values": {"refractive_index_at_long_wavelengths": 3.06, "electronic_permittivity": 9.39, "refractive_index_at_589_nm": 3.48, "refractive_index_at_589_nm_by_polarisation": {"across c": 3.51, "along c": 3.44}, "birefringence_at_long_wavelengths": 0.061, "birefringence_at_589_nm": 0.065, "abbe_number": null, "onset_of_direct_absorption_at_1_per_μm_eV": 2.41, "onset_above_band_gap_eV": 0.22, "onset_of_direct_absorption_at_10_per_μm_eV": 2.89, "direct_absorption_at_589_nm_per_μm": 0, "efficiency_of_an_ideal_solar_cell_0.5_μm_thick_by_direct_absorption_percent": 13.6}, "structure": {"cell": {"a": 5.674, "c": 10.428}, "sites": [["Mg", "2a", 0, 0, 0], ["Hg", "2c", 0, 0.5, 0.25], ["Si", "2b", 0, 0, 0.5], ["Si", "2d", 0, 0.5, 0.75], ["P", "8g", 0.2064, 0.2533, 0.6231]], "relaxed_in": "r²SCAN", "starting_structure": "a calculated one from the Open Quantum Materials Database"}, "ground_state": {"method": "r²SCAN", "program": "dft", "energy_above_hull_meV_per_atom": 0, "magnetic_order": "none"}, "notes_on_the_results": {"notes": ["Every transition is moved up by 0.37 eV, which makes the least direct gap 2.21 eV, as in HSE06. That is also its band gap, to within 0.02 eV.", "The transition across r²SCAN's least direct gap, at Γ, is forbidden or nearly so: its Kane energy 2|p|²/m is under 0.01 eV. The first transition at that point whose mean Kane energy is 1 eV or more lies 0.12 eV higher.", "Some polarisation reaches 1 per μm at 2.35 eV, and at 2.43 eV all of them do, a spread of 0.08 eV. By axis, it is first reached at 2.43 eV across c and 2.35 eV along c.", "Up to 9 eV, the mean ε₂, smoothed, has peaks of 15 at 4.0 eV and 14 at 5.2 eV.", "The mean index rises by 0.5092 from 656 to 486 nm, for an Abbe number of 4.9, which doesn't count, since the crystal absorbs at or near those wavelengths.", "Sunlight (AM1.5G) offers 10.7 mA/cm² above the band gap of 2.20 eV, of which a film 500 nm thick on a mirror, with no reflection at its front, absorbs 7.8. With only the radiative loss of a perfect absorber with that gap, a film's efficiency would be 13.6%."]}, "run_times": {"this_property": ["HSE06 single point with band energies (8 atoms, 4×4×4 k-mesh, bands at 6 k-points): 49 s on 16 vCPUs (Intel Xeon).", "r²SCAN single point with independent-particle optics, 2 runs (8 atoms, 5×5×5 k-mesh): 7 s (1 k-point for the optics, 14 empty bands) and 52 s (33 empty bands) on 4 vCPUs (AMD EPYC).", "Together these used 17 vCPU-minutes."]}}